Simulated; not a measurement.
{"formula": "MnRh4Ga3", "space_group": "Pmmm", "property": "relaxed structure and formation energy", "method": {"name": "r²SCAN", "program": "dft", "known_error": "On magnetic metals in our tests, it missed measured formation enthalpies by 0.08 eV per atom and volumes by 2% on average. Its competing phases and elements may have used one too. Put on one zero, their energies agreed within 0.13 meV per atom in nine of ten, but about one magnetic run in fifty ended in another state."}, "notes": ["A learned potential took the relaxation's first steps, and DFT finished it. No distortion of lower symmetry was looked for, except any that an order of spins or orbitals brings, so the crystal may be unstable against one.", "The hull is built from a list of measured and predicted phases of these elements, in the same method. Most of those were relaxed by a learned potential and then loosely by DFT, which in a few left the potential's cell as it was.", "In our tests the cohesive energies of 22 transition metals missed by 0.4 eV per atom on average, and a compound carries its elements' errors in proportion.", "The states at the Fermi level are averaged over about 0.1 eV.", "A label such as Rh1 counts that element's sites, in the structure's order.", "The formation energy is relative to antiferromagnetic δ-Mn (lower in r²SCAN than its usual form), fcc Rh and α-Ga.", "r²SCAN can give a metal moments that are too large, or that the real one lacks, and can choose the wrong order."], "values": {"formation_energy_eV_per_atom": -0.721, "energy_above_hull_meV_per_atom": 21, "cohesive_energy_eV_per_atom": 4.91, "band_gap_eV": 0.0, "states_at_fermi_level_per_eV_per_atom": 0.19, "unenhanced_sommerfeld_coefficient_mJ_per_K2_per_mol_of_atoms": 0.46, "density_g_per_cm3": 10.29, "volume_Å3_per_atom": 13.63, "magnetic_order": "ferromagnetic", "kind_of_order_is_decided_in_this_method": true, "net_moment_μB_per_formula_unit": 4.7, "dimensions_of_bonding": 3, "is_polar": false, "nearest_neighbours_Å": {"Rh–Ga": 2.55, "Mn–Rh": 2.61}, "neighbours": {"Mn": "8 Rh (4 at 2.61 and 4 at 2.66 Å), 4 Ga at 2.97 Å and 2 Mn at 3.02 Å", "Rh1": "4 Ga at 2.56 Å, 4 Mn at 2.61 Å and 6 Rh (2 at 3.02 and 4 at 3.05 Å)", "Rh2": "8 Ga (4 at 2.61 and 4 at 2.64 Å) and 6 Rh (4 at 2.96 and 2 at 3.02 Å)", "Rh3": "6 Ga (2 at 2.55 and 4 at 2.61 Å), 2 Mn at 2.66 Å and 6 Rh (2 at 2.96, 2 at 3.02 and 2 at 3.05 Å)", "Ga1": "8 Rh (4 at 2.55 and 4 at 2.61 Å) and 6 Ga (2 at 3.02 and 4 at 3.04 Å)", "Ga2": "8 Rh (2 at 2.56, 4 at 2.61 and 2 at 2.64 Å), 2 Mn at 2.97 Å and 4 Ga (2 at 3.02 and 2 at 3.04 Å)"}, "lowest_mixture_of_other_formulas": [{"formula": "MnRh6Ga5", "space_group": "Cmmm", "share_of_atoms": 0.5, "formation_energy_eV_per_atom": -0.741, "structure_is_from": "Alexandria"}, {"formula": "MnRh3Ga2", "space_group": "P-3m1", "share_of_atoms": 0.5, "formation_energy_eV_per_atom": -0.729, "structure_is_by_analogy": true}], "energy_above_that_mixture_meV_per_atom": 14}, "structure": {"cell": {"a": 3.019, "b": 4.255, "c": 8.489}, "sites": [["Mn", "1a", 0, 0, 0], ["Rh", "1f", 0.5, 0.5, 0], ["Rh", "1h", 0.5, 0.5, 0.5], ["Rh", "2s", 0.5, 0, 0.2579], ["Ga", "1c", 0, 0, 0.5], ["Ga", "2r", 0, 0.5, 0.2442]], "relaxed_in": "r²SCAN", "before_relaxation": {"source": "a calculated one from the Alexandria database", "space_group": "Pmmm", "cell": {"a": 3.046, "b": 4.293, "c": 8.565}, "sites": [["Mn", "1a", 0, 0, 0], ["Rh", "1f", 0.5, 0.5, 0], ["Rh", "1h", 0.5, 0.5, 0.5], ["Rh", "2s", 0.5, 0, 0.2563], ["Ga", "1c", 0, 0, 0.5], ["Ga", "2r", 0, 0.5, 0.2437]]}}, "notes_on_the_results": {"notes": ["The crystal lies 21 meV per atom above another structure of this formula, one built by analogy with a form of DyRh₄Ga₃, in space group R-3m. That structure has a formation energy of −0.741 eV per atom and 13.6 Å³ per atom, and is listed with 8 atoms in its primitive cell. On its own mesh of k-points, that structure's gap is zero in r²SCAN.", "The relaxed crystal is itself among the listed phases, one from Alexandria.", "Its electrons could fill whole bands, but these overlap the next by at least 1.96 eV."]}, "run_times": {"relaxation_and_ground_state": ["The learned potential PET-OMat, first guess at the structure, which DFT may not use (8 atoms): 11 s on 4 vCPUs (AMD EPYC).", "r²SCAN single point, 8 runs (8 atoms, spin-polarised): from 13 s (80 k-points) to 24 s (420 k-points, light settings) on 4 vCPUs, summing to 2.6 min.", "r²SCAN single point, 17 runs (spin-polarised): from 11 s (16 atoms, 224 k-points, light settings) to 61 s (32 atoms, 192 k-points) on 16 vCPUs, summing to 6.9 min.", "r²SCAN relaxation, 3 runs (spin-polarised): from 12 s (8 atoms, 324 k-points, 5 steps) to 62 s (32 atoms, 108 k-points, 4 steps) on 16 vCPUs (AMD EPYC), summing to 99 s.", "r²SCAN single point (8 atoms, 420 k-points, spin-polarised, light settings): 50 s on 4 vCPUs (AMD EPYC).", "r²SCAN single point, 3 runs (spin-polarised): from 3.6 min (16 atoms, 384 k-points) to 13 min (32 atoms, 192 k-points) on 32 vCPUs, summing to 24 min.", "r²SCAN single point, 2 runs (16 atoms, 384 k-points, spin-polarised): 4.0 to 4.4 min each on 16 vCPUs.", "r²SCAN relaxation (32 atoms, 108 k-points, spin-polarised, 4 steps): 9.0 min on 32 vCPUs (AMD EPYC).", "r²SCAN relaxation (16 atoms, 192 k-points, spin-polarised, 4 steps): 5.5 min on 16 vCPUs (AMD EPYC).", "r²SCAN single point with band energies (8 atoms, 768 k-points, bands at 342 k-points, spin-polarised): 19 s on 16 vCPUs (AMD EPYC).", "Together these used 24 vCPU-hours."]}}